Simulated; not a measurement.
{"formula": "V2Rh9Al", "space_group": "P4/mmm", "property": "magnetic ground state among collinear orders", "method": {"name": "r²SCAN", "program": "dft", "known_error": "On metals of V to Ni other than oxides and halides in our tests, it told rightly whether a magnet has a net moment or is an antiferromagnet in 82 of 96, made strong magnets' net moments 14% too large on average, and gave moments to 13 of 22 that have no magnetic order. Its competing phases and elements may have used any of our builds. Put on one zero, their energies agreed within 0.13 meV per atom in nine of ten, but about one magnetic run in fifty ended in another state."}, "values": {"magnetic_order": "none", "kind_of_order_is_decided_in_this_method": true, "net_moment_μB_per_formula_unit": 0.0}, "structure": {"cell": {"a": 3.783, "c": 11.344}, "sites": [["V", "2g", 0, 0, 0.3281], ["Rh", "1c", 0.5, 0.5, 0], ["Rh", "2e", 0, 0.5, 0.5], ["Rh", "2h", 0.5, 0.5, 0.336], ["Rh", "4i", 0, 0.5, 0.1718], ["Al", "1a", 0, 0, 0]], "relaxed_in": "r²SCAN", "starting_structure": "a calculated one from the Alexandria database"}, "ground_state": {"method": "r²SCAN", "program": "dft", "energy_above_hull_meV_per_atom": 22}, "notes_on_the_results": {"notes": ["No lower state came from starting with parallel or opposed spins."]}}